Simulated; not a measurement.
{"formula": "Sb2Te", "space_group": "P-3m1", "property": "dilute substitutional solute", "of": {"solute": "Ta"}, "method": {"name": "r²SCAN+rVV10 supercell, relaxed in a fixed cell and corrected for its strain", "program": "dft", "known_error": "In pure non-magnetic metals, plain r²SCAN missed 22 measured heats of solution by 0.13 eV on average and up to 0.5, 32 changes of volume by 0.6 Å³ and up to 3.8, with transition metals' the worst, and 18 bindings with a vacancy by 0.07 eV and up to 0.2, and all three heats at saturation were 0.3 to 0.7 eV too high; no compound was checked."}, "notes": ["One atom of Ta took the place of one of Sb or Te in a supercell of 63 atoms that repeats every 11.4 Å, and the atoms were relaxed in the fixed cell. Each of five unlike sites was calculated.", "An element's sites are numbered in the order in which the structure lists them.", "The values leave out spin–orbit coupling."], "caution": "Some of these results are doubtful; see the notes after them.", "values": {"replaces": "Sb", "site": ["Sb", "2d", "1/3", "2/3", 0.11], "heat_of_solution_from_its_element_eV": 0.47, "chemical_potential_of_the_replaced_atom_for_that_heat_from_its_element_eV": 0.0, "heat_of_solution_at_saturation_eV": 1.32, "change_of_volume_Å3_per_solute_atom": -8.1, "solute_moment_μB": 1.0}, "structure": {"cell": {"a": 4.31, "c": 17.787}, "sites": [["Sb", "2c", 0, 0, 0.3489], ["Sb", "2d", "1/3", "2/3", 0.11], ["Sb", "2d", "1/3", "2/3", 0.4343], ["Te", "1a", 0, 0, 0], ["Te", "2d", "1/3", "2/3", 0.7948]], "relaxed_in": "r²SCAN+rVV10", "starting_structure": "a calculated one from the Materials Project"}, "ground_state": {"method": "r²SCAN+rVV10", "program": "dft", "energy_above_hull_meV_per_atom": 6, "magnetic_order": "none"}, "notes_on_the_results": {"notes": ["Its heat of solution on Sb2 is 0.47 eV, counted from bcc Ta (space group Im-3m). That is for the growth of the host that favours the solute most, with a chemical potential, counted from the element at 0 K, of 0.00 eV for Sb, in equilibrium with elemental Sb. The heat would be 2.11 eV on Sb1, 2.18 eV on Te2, 2.33 eV on Te1 and 2.48 eV on Sb3, in the growth that favours each. At saturation the heat on Sb2 is 1.32 eV, with chemical potentials, counted from the elements at 0 K, of −0.85 eV for Ta and 0.00 eV for Sb, in equilibrium with elemental Sb, solid Sb₈Te₉ and solid TaTe₂ from the Materials Project. The higher the heat at saturation, the less dissolves.", "With the Ta on Sb2, relaxing moves the nearest atoms: 6 Te by 0.25 Å inwards on average. The Ta ends 0.14 Å off the site, and as nearest neighbours has 6 Te at 2.79 to 2.87 Å. By the cell's stress and the host's bulk modulus, each atom of Ta would shrink the crystal by 8.1 Å³, or 25% of a mean atom's volume. The solute is set against the supercell relaxed without it, which lies 0.02 eV above the undistorted crystal. The Ta has a moment of 0.98 μB. A real solute's may fluctuate or be screened, which this calculation can't show, and its size and heat depend on it. The cell has a net moment of 2.02 μB, along the solute's.", "On Sb1 the Ta would change the volume by −12.2 Å³, ends 0.57 Å off the site, has a moment of 1.10 μB, and has 3 Sb at 2.85 Å and 3 Te at 2.92 Å. On Te2 it would change the volume by −16.5 Å³, ends 1.46 Å off the site, has next to no moment, and has 9 Sb at 2.77 to 3.28 Å. On Te1 it would change the volume by −21.7 Å³, ends 1.24 Å off the site, has next to no moment, and has 6 Sb at 2.82 to 3.01 Å and 3 Te at 3.08 to 3.14 Å. On Sb3 it would change the volume by −15.5 Å³, ends 0.63 Å off the site, has a moment of 0.92 μB, and has 6 Sb at 2.80 to 3.03 Å.", "No site between the atoms was calculated. Each cell was relaxed again after the Ta had been pushed 0.3 Å off its place, so that no symmetry could hold it. That lowered the cell's energy by 1.59 eV for the lone Ta on Te1 and 0.09 eV for the lone Ta on Sb3, and the results above are for those forms. A lower form may still have been missed. Zero-point motion and the entropy of vibrations are left out.", "Only the neutral solute was calculated. The host's bands only touch or overlap slightly, so the real crystal may have a gap, and a charged solute may then cost less.", "The remaining notes are on the crystal's structure and ground state.", "The ground state's bands, in r²SCAN+rVV10, touch or overlap only slightly, and that functional can close a real gap."]}, "run_times": {"this_property": ["Choice of a supercell: 4 s on 16 vCPUs (Intel Xeon).", "r²SCAN+rVV10 single point, 3 runs (9 atoms, 168 k-points): 12 to 13 s each on 4 vCPUs (AMD EPYC), summing to 38 s.", "r²SCAN+rVV10 single point, 21 runs (63 atoms): from 46 s (24 k-points) to 3.7 min (24 k-points, spin-polarised) on 16 vCPUs (AMD EPYC), summing to 35 min.", "r²SCAN+rVV10 relaxation in a fixed cell, 22 runs (63 atoms, 9 k-points): from 44 s (6 steps) to 11 min (spin-polarised, 18 steps) on 16 vCPUs (AMD EPYC), summing to 64 min.", "Together these used 26 vCPU-hours.", "Its runs, timed or not, include those on the perfect crystal, but not any shared ones behind its elements' energies and its competing phases."]}}